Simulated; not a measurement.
{"formula": "Ta6Mo5Sn", "space_group": "Immm", "property": "plasma frequency and Fermi velocity", "method": {"name": "r²SCAN", "program": "The DFT code and BoltzTraP2 26.3.1", "known_error": "In our tests on 28 metals, its plasma frequencies missed the measured ones by 13% in the median and were mostly too high, most of all in the magnets Fe and FeSn, at 1.7 and 2.6 times the measured."}, "notes": ["BoltzTraP2 interpolated the bands from 1178 irreducible k-points. The sums over the Fermi surface are at 300 K, without spin–orbit coupling. The plasma frequency is Drude's, unscreened. All electrons are taken to have one mean free path λ, which isn't calculated. Correlations that make electrons heavier are left out.", "The remaining notes are on the crystal's structure and ground state.", "r²SCAN puts grey tin, the reference for Sn, about 0.1 eV per atom too far below white tin, the metal (against the real difference in Mehl et al., arXiv:2010.07168). So a metal's formation energy can be about 0.1 eV too high for each Sn atom, as our fit to measured intermetallics also finds, with a wide scatter. That changes its energy above the hull only where elemental Sn is a competing phase."], "values": {"plasma_frequency_eV": 3.62, "rms_fermi_velocity_1e5_m_per_s": 3.84, "resistivity_times_mean_free_path_1e-16_ohm_m2": 15.5, "lowest_plasma_frequency_eV": 3.48, "highest_plasma_frequency_eV": 3.8, "resistivity_times_mean_free_path_along_best_axis_1e-16_ohm_m2": 13.2, "resistivity_times_mean_free_path_along_worst_axis_1e-16_ohm_m2": 17.3}, "structure": {"cell": {"a": 4.577, "b": 6.534, "c": 13.733}, "sites": [["Ta", "4g", 0, 0.2321, 0], ["Ta", "8l", 0, 0.2567, 0.3286], ["Mo", "2b", 0, 0.5, 0.5], ["Mo", "4i", 0, 0, 0.1687], ["Mo", "4j", 0.5, 0, 0.3396], ["Sn", "2c", 0.5, 0.5, 0]], "relaxed_in": "r²SCAN", "starting_structure": "a calculated one from the Alexandria database"}, "ground_state": {"method": "r²SCAN", "program": "dft", "energy_above_hull_meV_per_atom": 22, "magnetic_order": "none"}, "notes_on_the_results": {"notes": ["The plasma frequency is 3.80 eV along b, 3.58 along c and 3.48 along a, with a root mean square of 3.62. On their own k-mesh, these sums have 0.58 states per eV and atom at the Fermi level.", "The resistivity times λ is 13.2 × 10⁻¹⁶ Ω m² along b, 16.5 along a and 17.3 along c, with a harmonic mean of 15.5."]}, "run_times": {"this_property": ["r²SCAN single point with band energies, 7 runs (12 atoms, 240 k-points): from 6 s (bands at 66 k-points) to 39 s (bands at 1,178 k-points) on 16 vCPUs, summing to 2.6 min.", "BoltzTraP2, band interpolation and Boltzmann transport, 4 runs (12 atoms, 9 bands): from 3 s (66 irreducible k-points) to 9 s (1,178 irreducible k-points) on 4 vCPUs (Intel Xeon), summing to 20 s.", "Together these used 44 vCPU-minutes."]}}